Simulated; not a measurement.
{"formula": "V(SO4)2", "space_group": "P1", "property": "Bader charges", "method": {"name": "r²SCAN+U (U = 1 eV on V), with Bader's analysis of the density", "program": "our DFT code", "known_error": "In our tests on over 100 crystals, our DFT code's and VASP's mean charges of an element differed by 0.01 e in the median, and by about 0.3 e at most, in perchlorates, where our DFT code's match a calculation with all the electrons."}, "notes": ["Sites are numbered by element in the order of the structure's list, and are given only where an element's atoms differ by 0.05 e or more.", "A Bader charge is not an oxidation state: in a salt it's usually smaller, and in an alloy it also counts how the atoms share the space.", "Our own script averages the atoms' charges, and gives any maximum of the density on a bond between two like atoms of a non-metal or metalloid to those atoms.", "The remaining notes are on the crystal's structure and ground state.", "r²SCAN+U can choose the wrong magnetic order, or give one to a crystal that really has none.", "A U can give moments to a compound with one d electron that really has none, as it does the metal SrVO₃, and VO₂, whose ions really pair.", "With a U, an order of the d orbitals can distort a crystal far more than it really does."], "caution": "The crystal's structure or ground state is in some doubt; see the notes after the results.", "values": {"mean_charges_e": {"V": 2.32, "S": 4.08, "O": -1.31}, "charges_of_unlike_sites_e": {"O1": -1.31, "O2": -1.32, "O3": -1.35, "O4": -1.22, "O5": -1.31, "O6": -1.35, "O7": -1.32, "O8": -1.3, "O9": -1.33, "O10": -1.25, "O11": -1.32, "O12": -1.35, "O13": -1.32, "O14": -1.29, "O15": -1.32, "O16": -1.3, "O17": -1.27, "O18": -1.31, "O19": -1.29, "O20": -1.32, "O21": -1.35, "O22": -1.31, "O23": -1.3, "O24": -1.29}, "mean_basin_volumes_Å3": {"V": 7.0, "S": 3.6, "O": 15.0}}, "structure": {"cell": {"a": 8.059, "b": 8.117, "c": 8.723, "alpha": 63.12, "beta": 62.57, "gamma": 60.45}, "sites": [["V", "1a", 0, 0, 0], ["V", "1a", 0.1971, 0.2179, 0.3953], ["V", "1a", 0.5061, 0.5152, 0.4827], ["S", "1a", 0.108, 0.8209, 0.6798], ["S", "1a", 0.3127, 0.6162, 0.186], ["S", "1a", 0.4012, 0.121, 0.686], ["S", "1a", 0.5992, 0.9053, 0.177], ["S", "1a", 0.8084, 0.4125, 0.6849], ["S", "1a", 0.8827, 0.3309, 0.1823], ["O", "1a", 0.0044, 0.3986, 0.5365], ["O", "1a", 0.0219, 0.3158, 0.2617], ["O", "1a", 0.0606, 0.0253, 0.5564], ["O", "1a", 0.0702, 0.8485, 0.8599], ["O", "1a", 0.1063, 0.7553, 0.1758], ["O", "1a", 0.2498, 0.0648, 0.858], ["O", "1a", 0.3196, 0.4112, 0.2318], ["O", "1a", 0.3213, 0.631, 0.3492], ["O", "1a", 0.3296, 0.7113, 0.6208], ["O", "1a", 0.3533, 0.108, 0.5409], ["O", "1a", 0.3553, 0.3364, 0.648], ["O", "1a", 0.3916, 0.0272, 0.2631], ["O", "1a", 0.4684, 0.6554, 0.0272], ["O", "1a", 0.6031, 0.0012, 0.6755], ["O", "1a", 0.6211, 0.9084, 0.0054], ["O", "1a", 0.6388, 0.699, 0.3101], ["O", "1a", 0.6802, 0.38, 0.6224], ["O", "1a", 0.6858, 0.339, 0.3286], ["O", "1a", 0.7121, 0.5986, 0.7162], ["O", "1a", 0.7426, 0.975, 0.1716], ["O", "1a", 0.8455, 0.2386, 0.8454], ["O", "1a", 0.8728, 0.49, 0.0226], ["O", "1a", 0.9626, 0.1341, 0.1516], ["O", "1a", 0.9904, 0.7234, 0.7039]], "relaxed_in": "r²SCAN+U (U = 1 eV on V)", "starting_structure": "a calculated one from the Materials Project"}, "ground_state": {"method": "r²SCAN+U", "program": "our DFT code", "energy_above_hull_meV_per_atom": 27, "magnetic_order": "ferromagnetic"}, "notes_on_the_results": {"notes": ["The basins leave out 4% of the cell, where the density is under 0.001 electrons per bohr³.", "The remaining notes are on the crystal's structure and ground state.", "The crystal's relaxation began in space group R3 with 33 atoms in the primitive cell, and didn't keep that symmetry.", "The crystal lies 27 meV per atom above another structure of this formula, one from the Materials Project in space group Pbca."]}, "run_times": {"this_property": ["Our DFT code, r²SCAN+U single point with Bader charges (33 atoms, 144 k-points, spin-polarised): 2.9 min on 16 vCPUs (AMD EPYC)."]}}